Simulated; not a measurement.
{"formula": "TiSb2", "space_group": "I4/mcm", "property": "dilute substitutional solute", "of": {"solute": "Al"}, "method": {"name": "r²SCAN supercell, relaxed in a fixed cell and corrected for its strain", "program": "dft", "known_error": "In pure non-magnetic metals, plain r²SCAN missed 22 measured heats of solution by 0.13 eV on average and up to 0.5, 32 changes of volume by 0.6 Å³ and up to 3.8, with transition metals' the worst, and 18 bindings with a vacancy by 0.07 eV and up to 0.2, and all three heats at saturation were 0.3 to 0.7 eV too high; no compound was checked."}, "notes": ["One atom of Al took the place of one of Sb or Ti in a supercell of 48 atoms that repeats every 11.1 Å, and the atoms were relaxed in the fixed cell. Each of two unlike sites was calculated.", "The values leave out spin–orbit coupling."], "caution": "The crystal's structure or ground state is in some doubt; see the notes after the results.", "values": {"replaces": "Sb", "heat_of_solution_from_its_element_eV": 0.62, "chemical_potential_of_the_replaced_atom_for_that_heat_from_its_element_eV": -0.12, "heat_of_solution_at_saturation_eV": 1.04, "change_of_volume_Å3_per_solute_atom": -4.8}, "structure": {"cell": {"a": 6.695, "c": 5.804}, "sites": [["Ti", "4a", 0, 0, 0.25], ["Sb", "8h", 0.1518, 0.6518, 0]], "relaxed_in": "r²SCAN", "starting_structure": "a measured one from the Crystallography Open Database"}, "ground_state": {"method": "r²SCAN", "program": "dft", "energy_above_hull_meV_per_atom": 0, "magnetic_order": "none"}, "notes_on_the_results": {"notes": ["Its heat of solution on Sb is 0.62 eV, counted from fcc Al (space group Fm-3m). That is for the growth of the host that favours the solute most, with a chemical potential, counted from the element at 0 K, of −0.12 eV for Sb, in equilibrium with solid TiSb from the Materials Project. The heat would be 0.87 eV on Ti, in the growth that favours each. So those differences needn't be site preferences. The Al prefers the site of Sb to that of Ti by 0.48 eV where the host is grown poorest in Sb, and the site of Sb to that of Ti by 0.13 eV where it is poorest in Ti. At saturation the heat on Sb is 1.04 eV, with chemical potentials, counted from the elements at 0 K, of −0.42 eV for Al and −0.12 eV for Sb, in equilibrium with solid TiSb from the Materials Project and solid AlSb from the Materials Project. The higher the heat at saturation, the less dissolves.", "With the Al on Sb, relaxing moves the nearest atoms: 3 Sb by 0.11 Å inwards on average; 4 Ti by 0.03 Å outwards. The Al ends 0.05 Å off the site, and as nearest neighbours has 3 Sb at 2.83 to 3.30 Å and 4 Ti at 2.94 Å. By the cell's stress and the host's bulk modulus, each atom of Al would shrink the crystal by 4.8 Å³, or 22% of a mean atom's volume. This state has no moments, and no run started with one on the solute.", "On Ti the Al would change the volume by +5.6 Å³, and has 2 Ti at 2.76 Å and 8 Sb at 3.01 Å.", "No site between the atoms was calculated. Each cell was relaxed again after the Al had been pushed 0.3 Å off its place, so that no symmetry could hold it. That gained no more than 0.02 eV. A lower form may still have been missed. Zero-point motion and the entropy of vibrations are left out.", "The remaining notes are on the crystal's structure and ground state.", "Learned potentials relaxed some other structures of this formula and put them higher, and DFT didn't calculate them, so one may still be lower."]}, "run_times": {"this_property": ["Choice of a supercell: 2 s on 16 vCPUs (AMD EPYC).", "r²SCAN single point, 3 runs (6 atoms, 1,152 k-points): 14 to 17 s each on 4 vCPUs (AMD EPYC), summing to 47 s.", "r²SCAN single point, 4 runs (48 atoms): from 61 s (3×3×3 k-mesh, spin-polarised) to 1.8 min (144 k-points) on 16 vCPUs (AMD EPYC), summing to 5.1 min.", "r²SCAN relaxation in a fixed cell, 6 runs (48 atoms, 3×3×3 k-mesh): from 37 s (4 steps) to 2.0 min (7 steps) on 16 vCPUs (AMD EPYC), summing to 6.8 min.", "Together these used 3.2 vCPU-hours.", "Its runs, timed or not, include those on the perfect crystal, but not any shared ones behind its elements' energies and its competing phases."]}}